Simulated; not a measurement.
{"formula": "MgZnSe2", "space_group": "P3m1", "property": "effective masses", "method": {"name": "r²SCAN+rVV10 without spin–orbit coupling or phonons, as the bare bands' conductivity masses, averaged over each edge's carriers at 300 K", "program": "The DFT code and BoltzTraP2 26.3.1", "known_error": "In our tests against HSE06 with spin–orbit coupling, r²SCAN's mean masses were 8% off for the electrons of 12 semiconductors and 13% off for the holes of nine, which were mostly too light."}, "notes": ["A carrier's mass is the harmonic mean over directions.", "The distance to the next band is the least at one k-point, among the states within 0.1 eV of the edge.", "Spin–orbit coupling splits a degenerate valence top, and can make the holes' density-of-states mass lighter.", "The remaining notes are on the crystal's structure and ground state.", "The gap in r²SCAN+rVV10 is typically 20 to 30% too narrow, by our tests."], "caution": "The crystal's structure or ground state is in some doubt; see the notes after the results.", "structure": {"cell": {"a": 4.086, "c": 6.706}, "sites": [["Mg", "1a", 0, 0, 0], ["Zn", "1b", "1/3", "2/3", 0.4989], ["Se", "1a", 0, 0, 0.6157], ["Se", "1b", "1/3", "2/3", 0.1341]], "relaxed_in": "r²SCAN+rVV10", "starting_structure": "a calculated one from the Open Quantum Materials Database"}, "values": {"electron_mass_mₑ": 0.17, "electron_masses_by_direction_mₑ": {"in the ab plane": 0.15, "along c": 0.2}, "electron_density_of_states_mass_mₑ": 0.16, "effective_density_of_conduction_states_at_300_K_per_cm3": 1.7e+18, "conduction_bottom_at": "Γ", "distance_to_the_next_conduction_band_eV": 1.78, "hole_mass_mₑ": 1.2, "hole_masses_by_direction_mₑ": {"in the ab plane": 0.99, "along c": 2.4}, "hole_density_of_states_mass_mₑ": 2.1, "effective_density_of_valence_states_at_300_K_per_cm3": 7.4e+19, "valence_top_at": "Γ", "distance_to_the_next_valence_band_eV": 0.0}, "ground_state": {"method": "r²SCAN+rVV10", "program": "dft", "energy_above_hull_meV_per_atom": 33, "magnetic_order": "none"}, "notes_on_the_results": {"notes": ["Two bands meet at the valence top.", "The remaining notes are on the crystal's structure and ground state.", "Another structure of this formula, one from Alexandria in space group Pna2_1, lies 9 meV per atom below the crystal."]}, "run_times": {"this_property": ["r²SCAN+rVV10 single point with band energies, 6 runs (4 atoms, 144 k-points): from 5 s (bands at 63 k-points) to 11 s (bands at 320 k-points) on 4 vCPUs (AMD EPYC), summing to 50 s.", "BoltzTraP2, band interpolation and Boltzmann transport (4 atoms, 4 bands, 353 irreducible k-points): 43 s on 4 vCPUs (AMD EPYC).", "Together these used 6.2 vCPU-minutes."]}}